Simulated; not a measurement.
{"subject": "Diffusion of one W adatom on W(110)", "series": ["Adatoms on W(110), in which the adatom changes", "W adatoms on metals' bcc (110) faces, in which the substrate's metal changes", "Metals' own adatoms on metals' bcc (110) faces, in which the metal changes"], "substrate": "The cell has W₆₄ and one adatom, in 10.95 × 10.95 Å at 109°, and is 22.2 Å high. It was cut from the bcc crystal (a = 3.162 Å in r²SCAN+rVV10), with close-packed rows along x, and its lowest 32 atoms are held. The clean slab was relaxed in each semilocal method, also from one random shake, which found nothing lower by over 0.02 eV. No other reconstruction was tried, whatever the real face does.", "method": {"r²SCAN+rVV10": "Plane-wave PAW in the DFT code, with a cutoff of 450 eV (the middle of a smooth one), 3 × 3 k-points centred on Γ, Gaussian smearing of 0.15 eV extrapolated to zero, and a dipole correction. Sites and saddles were run without spin, unless a test of each found a lower magnetic state. Each site and saddle is converged to 0.03 eV/Å on DFT's own forces, and each saddle's DFT curvature along its path is negative or nearly zero, unless a doubt says otherwise. Forces had an SCF tolerance of 1e-6 eV an atom, which is looser than the default. Each energy had the default, and the program's search for lower electronic states.", "PBEsol": "Converged in the same way at its own lattice constant (-0.2%), with a cutoff of 420 eV. Its points began at r²SCAN+rVV10's, and it had no search of its own for other sites or paths.", "RPBE": "Converged in the same way at its own lattice constant (+1.1%), with a cutoff of 420 eV. Its points began at r²SCAN+rVV10's, and it had no search of its own for other sites or paths.", "search": "The learned potential PET-MAD-S v1.6.0 and then PET-OMat-S v1.0.0, corrected to this case's 10 r²SCAN+rVV10 points, proposed the structures. From 6 unlike places it found 1 site and traced 2 paths between sites, and 2 exchanges with one surface atom, of which DFT followed the lowest if it came within about 0.6 eV of the hops. Every energy here is DFT's, but which sites a saddle joins, and the stability of each point in other directions, rest on that corrected potential.", "left_out": "The energies have no zero-point or thermal part, and no spin–orbit coupling. The cell is neutral, and the surface has no defects but those named."}, "known_errors": ["Against 87 measured barriers on flat faces, mostly of metals, r²SCAN+rVV10's median error is 26% (0.08 eV), more often too high than too low, which misses our mark of 20%. Between cases that share an adatom or a substrate and differ by over 0.1 eV, it has the right order in 169 of 186 pairs, with a mean error of 47% of the mean difference. The measurements have errors too, and those of different laboratories sometimes differ severalfold. On the 67 that all three have, the median errors are 25% in r²SCAN+rVV10, 26% in PBEsol and 19% in RPBE.", "Against 26 measured adsorption energies of metal atoms, nearly all on metals, r²SCAN+rVV10's median error is 26% (0.53 eV; always guessing the measured median gives 15%), and it binds too strongly in 21. That misses our mark of 10%.", "A harder search from other starts, begun on another potential, was made for 24 random cases of this sort. It changed none of 31 barriers by over 0.03 eV, and 2 more had a value in only one of the searches. Rearranged structures are only met by chance, and it met one over 0.1 eV below the usual search's lowest in 1 of those cases. In one its lowest site was 1.6 eV (20%) higher.", "In 15 random cases on flat metals, two more layers with a finer k-mesh and more vacuum changed barriers by a mean of 0.01 eV (2% of their mean size) and at most 0.03 eV, and adsorption energies by a mean of 0.04 eV (1% or less of their mean size) and at most 0.14 eV. In 1 case the larger cell gave no barrier. In one more the two cells' lowest sites were unlike structures, 2.8 eV apart.", "In 11 random cases on flat metals, a wider cell changed barriers by a mean of 0.01 eV (3% of their mean size) and at most 0.07 eV, and adsorption energies by a mean of 0.04 eV (1% of their mean size) and at most 0.11 eV. In one more the two cells' lowest sites were unlike structures, 1.1 eV apart."], "meanings": "An adsorption energy is from the clean slab and the free atom, and is negative where the atom binds. A barrier for hopping is the highest saddle on the lowest route that was found from the adatom's lowest site to a copy of it, less that site's energy. A structure counts as rearranged, and not as a site, if an atom of the slab has left its place, or if the adatom lies over 2 Å below where it would touch the slab from above (by covalent radii).", "energies_eV": {"barrier for hopping, in the easiest direction": {"r²SCAN+rVV10": 0.969, "PBEsol": 0.958, "RPBE": 0.92}, "adsorption energy": {"r²SCAN+rVV10": -6.984, "PBEsol": -7.724, "RPBE": -6.52}}, "agreement_between_methods": ["The barrier for hopping spans 0.049 eV among these 3 methods, or 5% of their mean size.", "The adsorption energy spans 1.204 eV among these 3 methods, or 17% of their mean size.", "They agree on the sign of each energy that more than one of them gives."], "rates_per_second": {"about": "At 25, 100, 250 and 400 °C, for crossing one copy of that saddle from the site that its barrier counts from, by transition-state theory with no tunnelling or recrossing. Every method takes r²SCAN+rVV10's prefactors, which treat the adatom alone, on a held slab, as a quantum harmonic oscillator. The prefactors haven't been checked against measurements, and an error of 0.1 eV in a barrier changes a rate 49-fold at 25 °C and 5.6-fold at 400 °C.", "hopping, in the easiest direction": {"prefactor": "1.6e12, 1.6e12, 1.6e12, 1.6e12 (from vibrations of 1.5, 3.7 and 5.8 THz at the site, and 3.5 and 5.9 THz across the saddle)", "r²SCAN+rVV10": "6.6e-5, 1.3e-1, 7.3e2, 8.8e4", "PBEsol": "1.0e-4, 1.8e-1, 9.4e2, 1.1e5", "RPBE": "4.5e-4, 6.0e-1, 2.2e3, 2.1e5", "fastest_over_slowest": "6.7, 4.6, 3, 2.3"}}, "routes_in_r²SCAN+rVV10": {"barrier for hopping, in the easiest direction": "Routes of this height span the whole plane. On the corrected potential one of them has 1 move, of 2.7 Å, and advances by (2.7, 0.0) Å."}, "sites_and_saddles_in_r²SCAN+rVV10": {"lowest site": {"place": "a long bridge (the lattice's own site)", "nearest_neighbours_A": "2 W at 2.45, 1 W at 2.77, 1 W at 2.78", "height_over_the_clean_slab's_outermost_atom_A": 1.83, "most_displaced_atom_of_the_slab": "W, by 0.13 Å", "adatom's_Bader_charge_e": -0.21, "adatom's_Hirshfeld_moment_muB": 0.0, "change_in_the_work_function_eV": -0.53, "atoms_around_the_adatom_A": "W 0.00 0.00 0.00; W -0.94 -1.33 -1.83; W 0.94 1.32 -1.83; W -1.78 1.26 -1.71; W 1.78 -1.26 -1.71; W 0.00 0.00 -4.01"}, "saddle of the hop": {"energy_over_the_lowest_site_eV": 0.969, "place": "a short bridge", "nearest_neighbours_A": "2 W at 2.39", "height_over_the_clean_slab's_outermost_atom_A": 1.88, "most_displaced_atom_of_the_slab": "W, by 0.11 Å", "adatom's_Bader_charge_e": -0.16, "adatom's_Hirshfeld_moment_muB": 0.0, "change_in_the_work_function_eV": -0.48, "adatom's_rough_share_of_the_motion_along_the_path": 0.92, "atoms_around_the_adatom_A": "W 0.00 0.00 0.00; W -0.47 1.38 -1.90; W 0.47 -1.38 -1.90; W -2.22 -1.25 -1.79; W 2.23 1.25 -1.79; W -3.20 1.31 -1.84; W 3.20 -1.31 -1.84"}}, "clean_surface": {"work_function_eV": {"r²SCAN+rVV10": 4.98, "PBEsol": 4.91, "RPBE": 4.67}, "top_layer's_d_band_centre_from_the_Fermi_level_eV": {"r²SCAN+rVV10": {"W": 0.0}}}, "free_atom": {"moment_muB": {"r²SCAN+rVV10": 6.0, "PBEsol": 6.0, "RPBE": 6.0}, "note": "Each is that method's lowest state, while the real atom has 4 unpaired electrons (by ASE's table)."}, "run_times": ["r²SCAN+rVV10 relaxation of a bulk metal in the DFT code (1 atoms): 9 s on 8 vCPUs (AMD EPYC).", "r²SCAN+rVV10 relaxation of a clean slab (64 atoms): 432 s on 16 vCPUs (AMD EPYC).", "search for sites and paths on the learned potential PET-MAD-S v1.6.0 (65 atoms): 95 s on 8 vCPUs (Intel Xeon).", "r²SCAN+rVV10 single points that steer the search in the DFT code, 2 runs (65 atoms): 95 to 142 s each on 16 vCPUs (AMD EPYC).", "search for sites and paths on the learned potential PET-OMat-S v1.0.0, corrected to the DFT points so far, 6 runs (65 atoms): 59 to 200 s each on 8 vCPUs (AMD EPYC).", "r²SCAN+rVV10 points that settle a minimum, and its search for lower states, in the DFT code (65 atoms): 417 s on 16 vCPUs (AMD EPYC).", "r²SCAN+rVV10 points that settle a saddle, and its search for lower states, in the DFT code (65 atoms): 366 s on 16 vCPUs (AMD EPYC).", "r²SCAN+rVV10 single point of a clean slab, with the search for lower states, in the DFT code (64 atoms): 322 s on 16 vCPUs (AMD EPYC).", "r²SCAN+rVV10 states of a free atom in the DFT code (1 atoms): 31 s on 8 vCPUs (AMD EPYC).", "r²SCAN+rVV10 single points for the adatom's vibrations in the DFT code, 2 runs (65 atoms): 183 to 195 s each on 16 vCPUs (AMD EPYC).", "PBEsol relaxation of a bulk metal in the DFT code (1 atoms): 8 s on 8 vCPUs (AMD EPYC).", "PBEsol relaxation of a clean slab, 2 runs (64 atoms): 22 to 196 s each on 16 vCPUs (AMD EPYC).", "PBEsol single point of a clean slab, with the search for lower states, in the DFT code (64 atoms): 198 s on 16 vCPUs (AMD EPYC).", "PBEsol states of a free atom in the DFT code (1 atoms): 13 s on 8 vCPUs (AMD EPYC).", "PBEsol points that settle a minimum, and its search for lower states, in the DFT code (65 atoms): 165 s on 16 vCPUs (AMD EPYC).", "PBEsol points that settle a saddle, and its search for lower states, in the DFT code (65 atoms): 197 s on 16 vCPUs (AMD EPYC).", "RPBE relaxation of a bulk metal in the DFT code (1 atoms): 7 s on 8 vCPUs (AMD EPYC).", "RPBE relaxation of a clean slab, 2 runs (64 atoms): 18 to 209 s each on 16 vCPUs (AMD EPYC).", "RPBE single point of a clean slab, with the search for lower states, in the DFT code (64 atoms): 231 s on 16 vCPUs (AMD EPYC).", "RPBE states of a free atom in the DFT code (1 atoms): 13 s on 8 vCPUs (AMD EPYC).", "RPBE points that settle a minimum, and its search for lower states, in the DFT code (65 atoms): 188 s on 16 vCPUs (AMD EPYC).", "RPBE points that settle a saddle, and its search for lower states, in the DFT code (65 atoms): 208 s on 16 vCPUs (AMD EPYC)."]}